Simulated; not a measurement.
{"formula": "C26H37ClO6SSi", "space_group": "P1", "property": "band gap", "method": {"name": "HSE06, without phonons or spin–orbit coupling, but for the values that name the coupling", "program": "dft", "known_error": ""}, "notes": ["Coordinates of k are in the reciprocal axes of the conventional cell."], "structure": {"cell": {"a": 8.105, "b": 8.326, "c": 10.372, "alpha": 95.05, "beta": 109.64, "gamma": 91.38}, "sites": [["H", "1a", 0, 0, 0], ["H", "1a", -0.0199, 0.0014, 0.3726], ["H", "1a", 0.0133, 0.9143, 0.6055], ["H", "1a", 0.048, 0.6495, 0.6397], ["H", "1a", 0.0525, 0.4663, 0.8261], ["H", "1a", 0.0881, 0.5713, 0.4893], ["H", "1a", 0.0989, 0.2611, 0.8083], ["H", "1a", 0.1647, 0.7843, 0.2836], ["H", "1a", 0.1829, 0.8239, 0.1267], ["H", "1a", 0.2243, 0.1458, 0.2529], ["H", "1a", 0.2594, 0.4449, 0.703], ["H", "1a", 0.2398, 0.8664, 0.5148], ["H", "1a", 0.3103, 0.0667, 0.7182], ["H", "1a", 0.3352, 0.2394, 0.0651], ["H", "1a", 0.3737, -0.0224, 0.4464], ["H", "1a", 0.4206, 0.2282, 0.3825], ["H", "1a", 0.4691, 0.8843, 0.5975], ["H", "1a", 0.4692, 0.7869, 0.323], ["H", "1a", 0.4673, 0.6356, 0.7793], ["H", "1a", 0.5121, 0.3048, 0.7573], ["H", "1a", 0.5315, 0.3014, 0.1995], ["H", "1a", 0.546, 0.2562, 0.5997], ["H", "1a", 0.6215, 0.1296, 0.7329], ["H", "1a", 0.7017, 0.6423, 0.6755], ["H", "1a", 0.6778, 0.0934, 0.3123], ["H", "1a", 0.7494, 0.258, 0.4414], ["H", "1a", 0.7681, 0.9876, 0.1072], ["H", "1a", 0.7748, 0.4015, 0.0655], ["H", "1a", 0.7692, 0.2123, 0.9683], ["H", "1a", 0.7932, 0.892, 0.4945], ["H", "1a", 0.8219, 0.2498, 0.2984], ["H", "1a", 0.8358, 0.393, 0.9154], ["H", "1a", 0.862, 0.0555, 0.6238], ["H", "1a", 0.8918, 0.5136, 0.516], ["H", "1a", 0.8987, 0.3289, 0.7014], ["H", "1a", 0.9712, 0.8205, 0.7906], ["H", "1a", 0.9473, 0.6122, 0.0563], ["Si", "1a", 0.15, 0.2229, 0.5316], ["C", "1a", 0.0326, 0.5417, 0.5674], ["C", "1a", 0.039, 0.3613, 0.751], ["C", "1a", 0.0756, 0.5874, 0.1249], ["C", "1a", 0.1231, 0.402, 0.6451], ["C", "1a", 0.1183, 0.4354, 0.146], ["C", "1a", 0.1975, 0.7298, 0.1957], ["C", "1a", 0.2868, 0.2545, 0.3215], ["C", "1a", 0.2983, 0.3906, 0.2353], ["C", "1a", 0.3395, 0.1036, 0.6284], ["C", "1a", 0.3556, 0.9495, 0.542], ["C", "1a", 0.3905, 0.6877, 0.2515], ["C", "1a", 0.4, 0.5385, 0.3279], ["C", "1a", 0.4026, 0.341, 0.1396], ["C", "1a", 0.4324, 0.4769, 0.0621], ["C", "1a", 0.4772, 0.6473, 0.1421], ["C", "1a", 0.5141, 0.2049, 0.6825], ["C", "1a", 0.5859, 0.7116, 0.8281], ["C", "1a", 0.6081, 0.8081, 0.9501], ["C", "1a", 0.7179, 0.7163, 0.7708], ["C", "1a", 0.7564, 0.9119, 0.0137], ["C", "1a", 0.7903, 0.1763, 0.3704], ["C", "1a", 0.8375, 0.33, 0.0038], ["C", "1a", 0.8675, 0.8181, 0.834], ["C", "1a", 0.8855, 0.9174, 0.9536], ["C", "1a", 0.902, -0.0192, 0.5486], ["C", "1a", 0.9476, 0.0836, 0.4488], ["O", "1a", 0.0128, 0.3017, 0.0859], ["O", "1a", 0.1907, 0.3069, 0.4055], ["O", "1a", 0.2733, 0.7657, 0.9158], ["O", "1a", 0.4371, 0.4547, 0.9469], ["O", "1a", 0.4622, 0.9577, 0.111], ["O", "1a", 0.4862, 0.5369, 0.4478], ["S", "1a", 0.4399, 0.8087, 0.0225], ["Cl", "1a", 0.71, 0.6466, 0.2334]], "relaxed_in": "r²SCAN+rVV10", "starting_structure": "a measured one from the Crystallography Open Database"}, "values": {"band_gap_eV": 3.72, "gap_type": "indirect", "valence_top_at": "Γ", "conduction_bottom_at": "zone-boundary point k = (0.5, 0, 0)", "least_direct_gap_eV": 3.76, "least_direct_gap_at": "zone-boundary point k = (0.5, 0, 0)", "band_gap_with_spin_orbit_eV": 3.72}, "ground_state": {"method": "r²SCAN+rVV10", "program": "dft", "energy_above_hull_meV_per_atom": 223, "band_gap_eV": 2.67, "magnetic_order": "none"}, "notes_on_the_results": {"notes": ["Spin–orbit coupling doesn't change the gap in r²SCAN on this structure, and so is taken not to change HSE06's.", "The remaining notes are on the crystal's structure and ground state.", "Its volume ends 5% smaller than in the measured structure from which it began. The calculation leaves out thermal and zero-point expansion."]}, "run_times": {"this_property": ["HSE06 single point with band energies (72 atoms, 18 k-points, bands at 6 k-points): 64 s on 32 vCPUs (Intel Xeon).", "r²SCAN single point, 2 runs (72 atoms): 12 s (18 k-points) and 68 s (72 k-points) on 16 vCPUs (Intel Xeon).", "r²SCAN single point with band energies, 2 runs (72 atoms, 18 k-points): 38 s (bands at 44 k-points) and 50 s (bands at 68 k-points) on 16 vCPUs (Intel Xeon).", "r²SCAN+SOC single point with band energies (72 atoms, 18 k-points, with a search for the band edges over many further k-points): 3.5 min on 16 vCPUs (Intel Xeon).", "Together these used 2.2 vCPU-hours.", "Of these, the runs added for a study of the band edges with spin–orbit coupling (methods run: r²SCAN, r²SCAN+SOC) used 1.7 vCPU-hours.", "A calculation may also rest on runs that weren't added for it."]}}